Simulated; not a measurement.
{"formula": "Li6NBr3", "space_group": "Fm-3m", "property": "effective masses", "method": {"name": "r²SCAN without spin–orbit coupling or phonons, as the bare bands' conductivity masses, averaged over each edge's carriers at 300 K", "program": "The DFT code and BoltzTraP2 26.3.1", "known_error": "We have no test on bands as narrow as its holes', whose masses depend strongly on the functional, and whose real carriers often hop as small polarons, while in our tests the electrons' masses of 12 semiconductors were 8% off HSE06's."}, "notes": ["The distance to the next band is the least at one k-point, among the states within 0.1 eV of the edge.", "Spin–orbit coupling splits a degenerate valence top, and in our tests on nine cubic crystals made the holes' density-of-states mass 1.8 times lighter.", "The remaining notes are on the crystal's structure and ground state.", "A real form can lie above another if it is made at high pressure or temperature. DFT can also misrank two forms, as r²SCAN puts rutile above anatase, and hcp Co above bcc.", "The gap in r²SCAN is typically 20 to 30% too narrow, by our tests."], "values": {"electron_mass_mₑ": 0.37, "electron_density_of_states_mass_mₑ": 0.36, "effective_density_of_conduction_states_at_300_K_per_cm3": 5.4e+18, "conduction_bottom_at": "Γ", "distance_to_the_next_conduction_band_eV": 1.91, "hole_mass_mₑ": 9.5, "hole_density_of_states_mass_mₑ": 20, "effective_density_of_valence_states_at_300_K_per_cm3": 2.2e+21, "valence_top_at": "X", "distance_to_the_next_valence_band_eV": 0.0}, "structure": {"cell": {"a": 8.961}, "sites": [["Li", "24e", 0.2112, 0, 0], ["N", "4a", 0, 0, 0], ["Br", "4b", 0.5, 0.5, 0.5], ["Br", "8c", 0.25, 0.25, 0.25]], "relaxed_in": "r²SCAN", "starting_structure": "a calculated one from the Materials Project"}, "ground_state": {"method": "r²SCAN", "program": "dft", "energy_above_hull_meV_per_atom": 60, "magnetic_order": "none"}, "notes_on_the_results": {"notes": ["Two bands meet at the valence top, to within 5 meV.", "The remaining notes are on the crystal's structure and ground state.", "Another structure of this formula, one from the Materials Project in space group Ibca, lies 52 meV per atom below the crystal."]}, "run_times": {"this_property": ["r²SCAN single point with band energies, 4 runs (10 atoms, 4×4×4 k-mesh): from 5 s (bands at 20 k-points) to 14 s (bands at 105 k-points) on 4 vCPUs (AMD EPYC), summing to 34 s.", "r²SCAN single point with band energies, 2 runs (10 atoms, 4×4×4 k-mesh, bands at 320 k-points): 7 s each on 16 vCPUs (AMD EPYC).", "BoltzTraP2, band interpolation and Boltzmann transport (10 atoms, 4 bands, 153 irreducible k-points): 11 s on 4 vCPUs (AMD EPYC).", "Together these used 6.7 vCPU-minutes."]}}